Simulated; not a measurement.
{"formula": "NaWO3", "space_group": "Pm-3m", "property": "optical response and colour of a metal", "method": {"name": "r²SCAN+U (U = 3 eV on W)", "program": "dft", "known_error": "In our tests on 21 metals, its reflectance near 633 nm missed the measured one by 4 percentage points in the median, but by 19 to 28 in copper, TiN and AuAl₂, and in an earlier test by 38 in VN."}, "notes": ["The spectrum is that of independent particles, without local fields or spin–orbit coupling. The free electrons' damping isn't calculated, but taken as 0.1 eV. The transitions between bands are smeared by 0.1 eV, and their lifetimes, which would smooth peaks and dips, are left out.", "A reflectance is a flat surface's at normal incidence, and the colour is that of its mirror reflection in daylight. They and ε are means over polarisations. The film is free-standing and has that mean ε, and the sunlight is AM1.5G. The sphere is far smaller than the wavelength, and a value for a range is a mean over photon energy. The dip is the lowest clear local minimum from 390 to 750 nm, and its place is only rough.", "These are the figures of the magnetic order that is given, and can change much with that order. The plasma energy and colour can be far off if the moments are false. Its magnetic order, with its orbitals, has less symmetry than the structure, and so adds to any difference between polarisations. Domains, or warmth, would average that part out.", "The lowest plasmon is taken as the first energy at which ε₁ rises through zero with an ε₂ under 2, or under 5 if that zero is sharp. The strongest peak of energy loss can lie far higher.", "The remaining notes are on the crystal's structure and ground state.", "The magnetic orders were compared without spin–orbit coupling, which is strong on W, and can change which is lowest.", "r²SCAN+U can choose the wrong magnetic order, or give one to a crystal that really has none.", "A U can give moments to a compound with one d electron that really has none, as it does the metal SrVO₃, and VO₂, whose ions really pair."], "caution": "The crystal's structure or ground state is in some doubt; see the notes after the results.", "values": {"unscreened_plasma_energy_of_free_electrons_eV": 3.63, "polarisation_of_plasmon_and_onset": "in the direction in which the crystal conducts best", "lowest_plasmon_eV": 2.49, "interband_onset_eV": null, "width_of_clear_window_above_plasmon_eV": 1.76, "reflectance_percent": {"450 nm": 6, "550 nm": 69, "633 nm": 75, "650 nm": 76}, "permittivity_at_633_nm": {"ε1": -4.1, "ε2": 1.6}, "dip_in_reflectance": {"wavelength_nm": 430, "reflectance_percent": 1}, "interband_ε2": {"0.5 eV": 2.3, "0.75 eV": 22, "1 eV": 34, "1.25 eV": 9.8, "1.5 eV": 3.9, "2 eV": 1.2, "3 eV": 0.06, "5 eV": 5.8}, "plasmonic_quality_−ε1/ε2_at_633_nm": 2.6, "colour_CIELAB": {"L*": 85, "a*": -10, "b*": 67, "C*": 68}, "sunlight_absorbed_by_an_opaque_piece_percent": 35, "daylight_through_a_10_nm_film_percent": 89, "width_of_hyperbolic_range_eV": null, "absorption_of_a_small_sphere_in_water_um2_per_um3": {"400 to 700 nm": 43, "700 to 1350 nm": 12}, "mean_interband_ε2_from_800_to_2500_nm": 17}, "structure": {"cell": {"a": 3.886}, "sites": [["Na", "1a", 0, 0, 0], ["W", "1b", 0.5, 0.5, 0.5], ["O", "3c", 0, 0.5, 0.5]], "relaxed_in": "r²SCAN+U (U = 3 eV on W)", "starting_structure": "a calculated one from the Materials Project"}, "ground_state": {"method": "r²SCAN+U", "program": "dft", "energy_above_hull_meV_per_atom": 23, "magnetic_order": "antiferromagnetic"}, "notes_on_the_results": {"notes": ["The free electrons' plasma energy is 3.63 eV (4.2 at 45° from c, 4.2 at 35° from a and 1.9 at 55° from b). The plasmon is given for light polarised in the direction in which the crystal conducts best. With the transitions between bands, the lowest plasmon lies at 2.49 eV, where that polarisation's ε₁ rises through zero and ε₂, with the free electrons' part, is 0.34.", "Up to 8 eV, the mean ε₂ of the transitions between bands has local peaks of 47 at 0.9 eV, 6.7 at 4.8 eV and 4.9 at 6.2 eV. For light polarised in the direction in which the crystal conducts best, the ε₂ of the transitions between bands is already over 1 at 0.3 eV, the lowest energy that is looked at, so no onset is given. But it falls under 1 higher up. Counting only energies below 5 eV, it stays there longest from 1.95 eV, and that stretch ends at 4.25 eV. It stays under 1 from the plasmon up to 4.25 eV, which is a clear window of 1.76 eV.", "At 633 nm, depending on the polarisation, the reflectance runs from 74 to 78%, a contrast of 4 points.", "Between 0.5 and 5 eV, a small sphere of it in water absorbs with its most prominent peak at 1.96 eV, where its cross-section for each volume is 121 μm² per μm³ and ε is −3.2 + 1.2i for the polarisation that absorbs most. The sphere's plasmon needs ε₁ near −3.5 and a small ε₂.", "From 0.39 eV to 0.73 eV the crystal is hyperbolic: ε₁ is negative for one polarisation and positive for another, and in both larger in size than ε₂. The loss matters least at 0.54 eV, where ε is −53 + 13i at 45° from c and 30 + 3.6i at 55° from b. Its lower end is set by the positive ε₁, and just beyond it ε is 7.1 + 8.1i at 55° from b. Its upper end is set by the negative ε₁, and just beyond it ε is −14 + 15i at 35° from a.", "The order of its spins splits polarisations that the structure makes alike, so its contrast between polarisations and any hyperbolic range may owe something to that order, and aren't given as values.", "The remaining notes are on the crystal's structure and ground state.", "The lowest calculated mixture of competing phases rests on the fitted energy of W, with which that metal's compounds are usually off by 0.1 eV for each of its atoms, and seldom by over 0.3. Alloys and other metal-rich compounds of W are left out in r²SCAN+U, and one of them might lower the mixture.", "The crystal comes out as a metal with its U, which suits insulators: a U favours moments, and an order of charges or orbitals that would open a gap can be missed."]}, "run_times": {"this_property": ["r²SCAN+U single point with independent-particle optics (20 atoms, 512 k-points, 96 empty bands, spin-polarised): 1.8 h on 16 vCPUs (AMD EPYC)."]}}